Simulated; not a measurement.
{"material": "amorphous SiO₂/largely crystalline HfO₂ with an oxide layer of 50% Nb and 50% Zr, at 10.9×10¹⁴ cations/cm²", "family": "thinner and thicker dipole layers between amorphous silica and largely crystalline hafnia", "design": {"dopant": "Zr", "codopant": "Nb", "share": 50, "cations": 12}, "added_cations_1e14_per_cm2": {"Nb": 5.44, "Zr": 5.44}, "method": "Learned potentials made this structure. NEP89 quenched the two films, and PET-MAD relaxed them, and then, with every mass set to 25 u, melted the middle of the stack at 5000 K, held it at 3200 K for 4.5 ps, cooled it to 1400 K in 9 ps and then to 100 K, and relaxed it. r²SCAN at 500 eV (PAW, Γ point, dipole correction) then relaxed it for up to 12 steps, towards 0.12 eV/Å. Atoms tagged 0 stayed where the potentials put them, and those tagged 2 moved as one body. The undoped stacks' and crystalline oxides' values were calculated beforehand in the DFT code, with the same PAW files. A threshold shift is the vacuum step of a blank, which is the same stack with a layer of HfO₂, less this stack's. The blank's layer has as many cations as this one. What HSE06 adds to the blank is taken from a blank with eight. No cell was tested for whether bonds still join the silica to the hafnia.", "check_against_measurements": "At this dose the method failed its check. With La, Al and Y, mean shifts from the blank were 0.37 V off, where predicting no shift gives 0.29, though the three came out in the measured order. From the stack with no layer, which wasn't the check's zero, they were 0.20 V off. The measured values were interpolated or scaled from other doses, and the other elements and quantities are unchecked at this one. No measured shift was compared for Nb. No measured shift was compared for Zr.", "limits": "There is no silicon channel, gate metal or fixed charge, and the layer was put at the interface by hand. The potentials have no explicit long-range electrostatics. PET-MAD's energies favour large dipoles more than r²SCAN's do, so it probably exaggerates differences between layers. The slab's free faces can set its gap. The melt's height is fixed by an assumed volume for each oxide, which the added thickness mostly repeats.", "note": "This is one small glass. Its step scatters from glass to glass by 0.6 to 1.2 V, depending on the layer, so only the mean of many is a prediction. A state's shares are as the DFT code divides it among the atoms, and another division would give other shares.", "zero_of_the_shifts": "The blank only adds HfO₂ to HfO₂, which should shift nothing, yet its vacuum step lies 0.41 ± 0.05 V from that of the stack with no layer, for an unknown cause. So the zero of these shifts is unsure by about that much, and those from the blank were mostly more negative than the measured ones. This layer's mean shift is negative from the blank and positive from the stack with no layer, so the calculation doesn't show which way it moves a threshold.", "threshold_shift_of_all_cells_V": {"mean": -0.252, "standard_error": 0.07, "cells": 127, "mean_from_the_stack_with_no_layer": 0.148}, "r2SCAN": {"vacuum_step_hafnia_less_silica_eV": -1.886, "slab_gap_eV": 3.474, "highest_filled_state_shares": {"O": 0.96, "Si": 0.02, "Hf": 0.0, "Nb": 0.0, "Zr": 0.01}, "lowest_empty_state_shares": {"O": 0.32, "Si": 0.0, "Hf": 0.02, "Nb": 0.62, "Zr": 0.04}, "threshold_shift_V": -0.105, "largest_force_left_eV_per_angstrom": 0.114, "dopants": {"Nb": {"effective_coordination_number": 5.15, "oxygen_bond_angstrom": 1.943, "share_of_its_oxygens_on_Si": 0.32, "share_of_its_oxygens_on_Hf": 0.24}, "Zr": {"effective_coordination_number": 5.93, "oxygen_bond_angstrom": 2.118, "share_of_its_oxygens_on_Si": 0.18, "share_of_its_oxygens_on_Hf": 0.5}}, "Si_O_Si_bridges": 44, "oxygens_on_one_Si": 9, "O_O_bonds": 0}, "structure_from_the_learned_potentials": {"cell_angstrom": [10.5, 10.5, 32.0], "elements": "O O Si O Si Si Si O O O O Si O O O O O O O Si O Si O Si O Si Si O O Si O Si O O O O O Si O O Si O Si Si O O Si O O O O Si Si O O O Si O Si O O O O O O O O Si O Si Si O Hf O O Hf O Hf O O Hf O Hf O O O O O Hf Hf O O Hf O O O O Hf O O Hf O O O O O O O Hf Hf O O O O Hf O Hf O Hf Hf O O Hf Hf Hf O O Hf O O Hf O Hf O O O O Hf O Hf O O O O Nb O O Zr Zr O O O O O O O O O Nb Nb O O O Zr O O O O O Zr O Zr O Nb Nb O O O O O Nb Zr O", "tags": "011100011011011010010101011011011011110001000101111110110001100010011101221111111222212112211211212112111122122121222221122211212222211122112121111111111111111111111111111111111111111", "positions_angstrom": [[1.367, 3.552, 9.499], [0.734, 4.85, 11.822], [6.842, 4.887, 10.079], [4.93, 4.634, 13.262], [2.68, 0.043, 7.704], [1.785, 3.06, 8.003], [7.221, 2.867, 6.388], [4.225, 9.798, 13.451], [8.909, 9.177, 11.44], [1.906, 1.447, 7.936], [6.287, 9.328, 11.843], [4.87, 8.758, 12.405], [5.672, 4.278, 9.091], [0.3, 3.041, 14.367], [5.077, 7.315, 13.104], [3.459, 10.0, 9.05], [4.018, 1.997, 13.326], [0.466, 3.497, 7.078], [2.461, 7.602, 9.03], [6.762, 1.795, 14.839], [6.526, 1.433, 5.987], [0.642, 10.328, 13.648], [8.234, 2.994, 7.74], [7.545, 9.958, 11.04], [9.153, 5.465, 7.01], [5.859, 5.909, 12.877], [7.647, 2.498, 11.992], [6.089, 9.77, 7.221], [7.695, 1.023, 11.354], [3.858, 0.667, 14.26], [8.081, 5.749, 9.328], [10.464, 8.776, 11.254], [2.8, 3.829, 14.536], [5.876, 3.805, 6.601], [10.0, 0.845, 13.186], [0.18, 7.2, 11.471], [6.284, 5.852, 11.287], [1.574, 3.67, 11.118], [10.291, 7.312, 8.323], [7.688, 7.738, 7.798], [4.943, 3.433, 7.911], [1.001, 2.324, 11.808], [8.811, 6.591, 8.131], [9.366, 3.856, 6.858], [3.839, 0.305, 6.556], [3.83, 8.498, 11.181], [5.399, 0.698, 6.953], [3.093, 3.825, 11.684], [0.729, 5.637, 18.94], [5.077, 8.877, 18.662], [0.322, 7.374, 16.93], [0.413, 6.165, 12.708], [8.429, 6.404, 14.676], [5.242, 8.067, 9.011], [8.209, 4.298, 18.424], [10.416, 3.33, 17.632], [3.756, 8.474, 9.582], [8.5, 3.417, 5.468], [6.584, 8.789, 8.388], [9.54, 6.093, 13.536], [0.048, 9.724, 15.056], [1.533, 9.385, 7.407], [3.312, 3.668, 7.701], [7.314, 9.8, 9.437], [3.425, 0.582, 15.91], [0.505, 9.265, 9.8], [5.182, 1.82, 8.143], [10.365, 2.392, 12.966], [7.212, 3.522, 10.848], [3.711, 3.584, 13.183], [1.046, 8.33, 8.586], [0.917, 9.36, 12.422], [8.449, 9.603, 24.997], [4.951, 0.538, 26.525], [6.421, 6.092, 17.225], [10.162, 8.186, 18.974], [1.537, 9.3, 22.793], [4.943, 5.339, 20.853], [6.566, 9.302, 20.965], [4.942, 9.275, 22.936], [10.2, 2.702, 22.385], [10.196, 5.471, 24.716], [1.444, 4.352, 25.001], [3.199, 0.215, 24.713], [3.197, 5.462, 24.707], [1.369, 6.776, 22.579], [10.199, 0.22, 24.705], [7.082, 6.765, 20.614], [1.282, 5.451, 21.002], [6.699, 6.938, 26.098], [1.447, 0.537, 26.526], [3.207, 3.974, 20.597], [5.041, 0.121, 21.38], [1.444, 2.979, 26.476], [1.655, 1.242, 19.094], [10.12, 4.156, 20.972], [4.944, 2.98, 26.48], [8.452, 5.393, 21.305], [3.196, 2.936, 24.519], [4.886, 1.179, 18.392], [6.728, 2.701, 22.396], [8.446, 5.79, 26.532], [0.092, 9.892, 17.656], [1.527, 4.067, 22.761], [10.252, 9.552, 20.918], [1.322, 1.527, 22.117], [10.197, 8.194, 24.519], [6.698, 8.192, 24.515], [6.731, 7.909, 22.407], [10.198, 6.941, 26.104], [4.948, 5.789, 26.521], [5.26, 3.864, 18.659], [10.199, 2.944, 24.518], [8.552, 1.547, 22.45], [3.199, 6.935, 26.094], [3.198, 8.188, 24.51], [10.2, 1.687, 26.099], [6.7, 0.219, 24.708], [6.699, 1.685, 26.103], [3.218, 2.753, 22.382], [8.435, 9.338, 22.761], [8.449, 0.537, 26.525], [1.448, 9.602, 24.997], [3.198, 1.685, 26.104], [10.228, 8.097, 22.428], [4.989, 6.774, 22.332], [8.448, 8.232, 26.471], [3.158, 7.906, 22.401], [4.947, 8.23, 26.469], [8.45, 2.979, 26.473], [4.948, 4.347, 25.0], [6.699, 5.467, 24.709], [8.448, 4.354, 25.003], [8.459, 6.77, 22.773], [6.713, 4.236, 21.041], [8.434, 4.062, 22.907], [1.45, 8.231, 26.47], [4.949, 9.601, 24.997], [4.981, 1.552, 22.807], [8.314, 0.007, 20.938], [1.45, 5.79, 26.527], [6.645, 1.313, 20.853], [6.693, 2.94, 24.522], [8.796, 6.769, 18.358], [9.881, 5.282, 17.605], [5.469, 0.82, 15.07], [2.789, 3.203, 17.262], [3.364, 7.76, 18.857], [1.687, 10.47, 20.7], [2.312, 8.622, 15.269], [1.554, 8.507, 19.575], [0.963, 1.456, 16.439], [8.376, 9.12, 19.242], [8.779, 5.427, 15.969], [5.012, 6.548, 19.276], [8.423, 7.946, 15.156], [2.943, 9.481, 17.617], [9.613, 1.422, 20.012], [1.734, 6.922, 15.776], [1.511, 3.307, 15.842], [6.802, 9.254, 16.953], [3.016, 6.56, 20.714], [3.501, 1.376, 20.794], [4.962, 10.252, 17.123], [9.06, 3.121, 12.429], [2.031, 0.507, 14.143], [8.646, 0.995, 17.465], [3.453, 9.296, 20.879], [7.966, 0.723, 14.983], [8.597, 9.763, 16.108], [7.06, 5.892, 13.957], [3.542, 2.539, 18.939], [1.552, 6.449, 13.855], [1.682, 10.141, 16.3], [10.2, 1.511, 18.211], [3.06, 6.72, 17.066], [0.898, 5.057, 16.187], [4.81, 4.076, 22.761], [6.761, 2.438, 13.353], [6.685, 3.004, 15.975], [6.633, 4.289, 17.445], [6.771, 7.667, 18.657], [10.058, 6.828, 20.793]]}, "structure_after_r2SCAN": {"cell_angstrom": [10.5, 10.5, 32.0], "elements": "O O Si O Si Si Si O O O O Si O O O O O O O Si O Si O Si O Si Si O O Si O Si O O O O O Si O O Si O Si Si O O Si O O O O Si Si O O O Si O Si O O O O O O O O Si O Si Si O Hf O O Hf O Hf O O Hf O Hf O O O O O Hf Hf O O Hf O O O O Hf O O Hf O O O O O O O Hf Hf O O O O Hf O Hf O Hf Hf O O Hf Hf Hf O O Hf O O Hf O Hf O O O O Hf O Hf O O O O Nb O O Zr Zr O O O O O O O O O Nb Nb O O O Zr O O O O O Zr O Zr O Nb Nb O O O O O Nb Zr O", "tags": "011100011011011010010101011011011011110001000101111110110001100010011101221111111222212112211211212112111122122121222221122211212222211122112121111111111111111111111111111111111111111", "positions_angstrom": [[1.367, 3.552, 9.499], [0.889, 4.8, 11.769], [6.852, 4.887, 10.051], [5.066, 4.6, 13.224], [2.68, 0.043, 7.704], [1.785, 3.06, 8.003], [7.221, 2.867, 6.388], [4.357, 9.763, 13.414], [8.939, 9.133, 11.441], [1.906, 1.447, 7.936], [6.352, 9.228, 11.817], [4.932, 8.691, 12.371], [5.672, 4.278, 9.091], [0.296, 2.988, 14.233], [5.124, 7.269, 13.113], [3.459, 10.0, 9.05], [4.224, 1.966, 13.089], [0.466, 3.497, 7.078], [2.461, 7.602, 9.03], [6.99, 1.797, 14.754], [6.526, 1.433, 5.987], [0.787, 10.295, 13.497], [8.234, 2.994, 7.74], [7.58, 9.916, 11.028], [9.153, 5.465, 7.01], [5.952, 5.901, 12.832], [7.78, 2.486, 11.881], [6.089, 9.77, 7.221], [7.69, 0.982, 11.337], [4.033, 0.696, 14.088], [8.081, 5.749, 9.328], [10.48, 8.71, 11.221], [2.852, 3.722, 14.256], [5.876, 3.805, 6.601], [10.15, 0.783, 12.966], [0.186, 7.122, 11.334], [6.303, 5.874, 11.237], [1.746, 3.656, 11.062], [10.291, 7.312, 8.323], [7.688, 7.738, 7.798], [4.943, 3.433, 7.911], [1.292, 2.298, 11.806], [8.811, 6.591, 8.131], [9.366, 3.856, 6.858], [3.839, 0.305, 6.556], [3.854, 8.465, 11.18], [5.399, 0.698, 6.953], [3.302, 3.856, 11.49], [1.01, 5.561, 18.614], [5.294, 8.862, 18.394], [0.582, 7.371, 16.695], [0.548, 6.138, 12.578], [8.585, 6.355, 14.57], [5.242, 8.067, 9.011], [8.438, 4.322, 18.376], [10.582, 3.294, 17.393], [3.756, 8.474, 9.582], [8.5, 3.417, 5.468], [6.584, 8.789, 8.388], [9.729, 6.037, 13.474], [0.21, 9.736, 14.918], [1.533, 9.385, 7.407], [3.312, 3.668, 7.701], [7.314, 9.8, 9.437], [3.577, 0.645, 15.719], [0.505, 9.265, 9.8], [5.182, 1.82, 8.143], [10.512, 2.336, 12.796], [7.225, 3.526, 10.817], [3.878, 3.547, 12.99], [1.046, 8.33, 8.586], [1.001, 9.208, 12.369], [8.707, 9.378, 24.603], [5.209, 0.314, 26.13], [6.642, 6.048, 17.031], [10.427, 8.101, 18.678], [1.804, 9.109, 22.391], [5.111, 5.092, 20.442], [6.848, 9.107, 20.552], [5.226, 9.075, 22.536], [10.415, 2.477, 21.933], [10.454, 5.246, 24.321], [1.702, 4.127, 24.607], [3.457, -0.01, 24.318], [3.455, 5.237, 24.312], [1.633, 6.587, 22.239], [10.457, -0.005, 24.31], [7.451, 6.662, 20.235], [1.536, 5.27, 20.679], [6.956, 6.713, 25.703], [1.704, 0.312, 26.131], [3.364, 3.782, 20.257], [5.312, -0.067, 20.983], [1.702, 2.754, 26.081], [1.886, 1.164, 18.805], [10.39, 3.996, 20.58], [5.201, 2.756, 26.085], [8.705, 5.196, 20.883], [3.454, 2.712, 24.125], [5.138, 1.168, 18.068], [6.965, 2.524, 22.017], [8.703, 5.566, 26.137], [0.342, 9.884, 17.47], [1.761, 3.863, 22.391], [10.479, 9.393, 20.566], [1.595, 1.327, 21.818], [10.455, 7.969, 24.124], [6.955, 7.967, 24.12], [6.996, 7.689, 22.016], [10.456, 6.716, 25.709], [5.206, 5.564, 26.126], [5.444, 3.883, 18.514], [10.457, 2.719, 24.123], [8.754, 1.325, 22.164], [3.456, 6.711, 25.7], [3.456, 7.963, 24.116], [10.457, 1.462, 25.705], [6.957, -0.006, 24.313], [6.956, 1.46, 25.708], [3.436, 2.527, 22.027], [8.68, 9.132, 22.377], [8.707, 0.312, 26.131], [1.706, 9.377, 24.602], [3.456, 1.46, 25.709], [10.477, 7.895, 22.055], [5.259, 6.568, 21.938], [8.705, 8.008, 26.076], [3.448, 7.684, 22.026], [5.205, 8.005, 26.074], [8.708, 2.754, 26.079], [5.205, 4.122, 24.606], [6.956, 5.242, 24.315], [8.706, 4.129, 24.608], [8.722, 6.549, 22.411], [6.937, 4.112, 20.726], [8.711, 3.838, 22.491], [1.708, 8.006, 26.075], [5.207, 9.376, 24.602], [5.24, 1.34, 22.424], [8.572, -0.137, 20.624], [1.708, 5.565, 26.132], [6.911, 1.152, 20.469], [6.951, 2.715, 24.128], [9.044, 6.732, 18.057], [10.098, 5.235, 17.377], [5.656, 0.856, 14.884], [2.959, 3.199, 16.985], [3.625, 7.666, 18.561], [1.962, 10.277, 20.405], [2.458, 8.612, 15.058], [1.815, 8.379, 19.296], [1.099, 1.434, 16.25], [8.644, 9.098, 18.808], [8.901, 5.307, 15.809], [5.288, 6.548, 19.069], [8.639, 7.882, 15.076], [3.167, 9.424, 17.361], [9.954, 1.385, 19.902], [1.971, 6.875, 15.522], [1.612, 3.266, 15.615], [6.957, 9.23, 16.654], [3.25, 6.365, 20.35], [3.744, 1.165, 20.439], [5.156, 10.203, 16.839], [9.277, 3.021, 12.073], [2.173, 0.51, 13.953], [8.848, 0.942, 17.403], [3.728, 9.097, 20.532], [8.184, 0.722, 14.91], [8.795, 9.72, 16.018], [7.207, 5.909, 13.836], [3.698, 2.414, 18.609], [1.769, 6.46, 13.615], [1.876, 10.13, 16.099], [10.437, 1.484, 18.026], [3.352, 6.658, 16.75], [1.055, 5.048, 15.913], [5.03, 3.866, 22.364], [7.049, 2.536, 13.324], [6.902, 2.962, 15.922], [6.884, 4.28, 17.328], [7.008, 7.671, 18.43], [10.324, 6.67, 20.441]]}, "run_times": ["melt and quench of 2 cells with the learned potential PET-MAD, 64 runs (183 atoms): 2,606 to 5,944 s each on 4 vCPUs (AMD EPYC, Intel Xeon).", "r²SCAN relaxation, 127 runs (183 atoms): 111 to 763 s each on 16 vCPUs (AMD EPYC, Intel Xeon).", "HSE06 single point, 4 runs (183 atoms): 611 to 882 s each on 16 vCPUs (AMD EPYC, Intel Xeon)."]}